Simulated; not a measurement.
{"formula": "LaMoPO", "space_group": "P4/nmm", "property": "optical response and colour of a metal", "method": {"name": "r²SCAN", "program": "dft", "known_error": "In our tests on 21 metals, its reflectance near 633 nm missed the measured one by 4 percentage points in the median, but by 19 to 28 in copper, TiN and AuAl₂, and in an earlier test by 38 in VN."}, "notes": ["The spectrum is that of independent particles, without local fields or spin–orbit coupling. The free electrons' damping isn't calculated, but taken as 0.1 eV. The transitions between bands are smeared by 0.1 eV, and their lifetimes, which would smooth peaks and dips, are left out.", "A reflectance is a flat surface's at normal incidence, and the colour is that of its mirror reflection in daylight. They and ε are means over polarisations. The film is free-standing and has that mean ε, and the sunlight is AM1.5G. The sphere is far smaller than the wavelength, and a value for a range is a mean over photon energy. The dip is the lowest clear local minimum from 390 to 750 nm, and its place is only rough.", "r²SCAN misplaces the f levels of La, so the transitions from or to them are unreliable.", "The lowest plasmon is taken as the first energy at which ε₁ rises through zero with an ε₂ under 2, or under 5 if that zero is sharp. The strongest peak of energy loss can lie far higher. Over 8 eV ε₁ often grazes zero, so the plasmon can be many eV wide, and another zero could have counted. Its energy hasn't been tested against measurement."], "structure": {"origin_choice": 2, "cell": {"a": 3.926, "c": 9.349}, "sites": [["La", "2c", 0.25, 0.25, 0.3623], ["Mo", "2a", 0.75, 0.25, 0], ["P", "2c", 0.25, 0.25, 0.8332], ["O", "2b", 0.75, 0.25, 0.5]], "relaxed_in": "r²SCAN", "starting_structure": "a calculated one from the Open Quantum Materials Database"}, "values": {"unscreened_plasma_energy_of_free_electrons_eV": 2.79, "least_unscreened_plasma_energy_over_polarisations_eV": 0.31, "polarisation_of_plasmon_and_onset": "across c", "lowest_plasmon_eV": 15.37, "interband_onset_eV": null, "reflectance_percent": {"450 nm": 37, "550 nm": 45, "633 nm": 44, "650 nm": 43}, "permittivity_at_633_nm": {"ε1": 13, "ε2": 15}, "dip_in_reflectance": {"wavelength_nm": 450, "reflectance_percent": 37}, "interband_ε2": {"0.5 eV": 6.0, "0.75 eV": 4.7, "1 eV": 5.4, "1.25 eV": 5.8, "1.5 eV": 7.1, "2 eV": 16, "3 eV": 16, "5 eV": 9.0}, "colour_CIELAB": {"L*": 73, "a*": -2, "b*": 4, "C*": 4}, "sunlight_absorbed_by_an_opaque_piece_percent": 60, "daylight_through_a_10_nm_film_percent": 30, "width_of_hyperbolic_range_eV": 0.33, "absorption_of_a_small_sphere_in_water_um2_per_um3": {"400 to 700 nm": 12, "700 to 1350 nm": 3.3}, "mean_interband_ε2_from_800_to_2500_nm": 5.7}, "ground_state": {"method": "r²SCAN", "program": "dft", "energy_above_hull_meV_per_atom": 20, "magnetic_order": "none"}, "notes_on_the_results": {"notes": ["The free electrons' plasma energy is 2.79 eV (3.4 across c and 0.3 along c). The plasmon is given for light polarised across c, where the crystal conducts best. That polarisation's ε₁ first rises through zero at 0.81 eV, but with an ε₂ of 9.0 that is too damped to count as a plasmon. The lowest zero that is sharp, or has little loss, is the plasmon at 15.37 eV. By axis, the lowest plasmons are: none under 8 eV (a zero at 0.81 eV is too damped) across c and 3.18 eV along c.", "Up to 8 eV, the mean ε₂ of the transitions between bands has local peaks of 17 at 2.1 eV, 16 at 3.0 eV and 9.3 at 5.0 eV. For light polarised across c, the ε₂ of the transitions between bands is already over 1 at 0.3 eV, the lowest energy that is looked at, so no onset is given. A clear window, in which it stays under 1 just above the plasmon, is looked for only where the plasmon lies under 5 eV.", "At 633 nm, by axis, ε is 13 + 21i across c and 12 + 3.0i along c. Depending on the polarisation, it reflects 50% across c and 32% along c, a contrast of 18 points.", "Between 0.5 and 5 eV, a small sphere of it in water absorbs with its most prominent peak at 3.16 eV, where its cross-section for each volume is 36 μm² per μm³ and ε is −0.54 + 4.7i for the polarisation that absorbs most. By 5 eV that cross-section has risen further, to 51. The sphere's plasmon needs ε₁ near −3.5 and a small ε₂.", "From 0.3 eV, the lowest energy that is looked at, to 0.63 eV the crystal is hyperbolic: ε₁ is negative for one polarisation and positive for another, and in both larger in size than ε₂. The loss matters least at 0.36 eV, where ε is −67 + 36i across c and 9.3 + 0.21i along c. Its upper end is set by the negative ε₁, and just beyond it ε is −11 + 12i across c."]}, "run_times": {"this_property": ["r²SCAN single point with independent-particle optics (8 atoms, 384 k-points, 192-point k-mesh for the optics, 115 bands, k·p interpolation between the k-points): 1.7 min on 4 vCPUs (Intel Xeon)."]}}